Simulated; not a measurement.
{"formula": "TiV3Zn2C2", "space_group": "P3m1", "property": "electric field gradients and quadrupole couplings", "method": {"name": "r²SCAN", "program": "dft", "known_error": "In our tests on 74 crystals, 83 quadrupole couplings of various elements lay typically 10% from the measured ones, and within 25% four times in five, though small ones can be far off."}, "notes": ["The gradients are for atoms at rest. Vzz is the tensor's principal value of largest size. A coupling is the size of eQVzz/h, for the isotope's tabulated quadrupole moment Q (Stone, IAEA, INDC(NDS)-0833, 2021). A site's number counts its element's sites in the structure's order."], "values": {"sites": {"Ti": {"Vzz_1e21_V_per_m2": 3.13, "asymmetry": 0.0, "isotope": "49Ti", "quadrupole_coupling_size_MHz": 18.7, "highest_NQR_line_MHz": 4.01}, "V1": {"Vzz_1e21_V_per_m2": 1.52, "asymmetry": 0.0, "Vzz_axis": "along c", "isotope": "51V", "quadrupole_coupling_size_MHz": 1.92, "highest_NQR_line_MHz": 0.41}, "V2": {"Vzz_1e21_V_per_m2": 1.39, "asymmetry": 0.0, "Vzz_axis": "along c", "isotope": "51V", "quadrupole_coupling_size_MHz": 1.74, "highest_NQR_line_MHz": 0.374}, "V3": {"Vzz_1e21_V_per_m2": 1.57, "asymmetry": 0.0, "Vzz_axis": "along c", "isotope": "51V", "quadrupole_coupling_size_MHz": 1.98, "highest_NQR_line_MHz": 0.424}, "Zn1": {"Vzz_1e21_V_per_m2": -6.93, "asymmetry": 0.0, "isotope": "67Zn", "quadrupole_coupling_size_MHz": 20.5, "highest_NQR_line_MHz": 6.14}, "Zn2": {"Vzz_1e21_V_per_m2": -8.46, "asymmetry": 0.0, "isotope": "67Zn", "quadrupole_coupling_size_MHz": 24.9, "highest_NQR_line_MHz": 7.48}, "C1": {"Vzz_1e21_V_per_m2": 0.16, "asymmetry": 0.0}, "C2": {"Vzz_1e21_V_per_m2": 0.11, "asymmetry": 0.0}}}, "structure": {"cell": {"a": 2.935, "c": 13.126}, "sites": [["Ti", "1a", 0, 0, 0], ["V", "1a", 0, 0, 0.336], ["V", "1b", "1/3", "2/3", 0.5001], ["V", "1b", "1/3", "2/3", 0.8268], ["Zn", "1a", 0, 0, 0.6635], ["Zn", "1b", "1/3", "2/3", 0.1714], ["C", "1c", "2/3", "1/3", 0.4182], ["C", "1c", "2/3", "1/3", 0.908]], "relaxed_in": "r²SCAN", "starting_structure": "a calculated one, made by putting other elements into a structure from the Materials Project or the Crystallography Open Database and relaxing it with the learned potential PET-OMat"}, "ground_state": {"method": "r²SCAN", "program": "dft", "energy_above_hull_meV_per_atom": 45, "magnetic_order": "none"}, "notes_on_the_results": {"notes": ["By Löwdin's projections, V1's d orbitals hold 3.96 electrons, and dxy + dx²−y² − (dxz + dyz)/2 − dz² is −0.02, with z along the axis of Vzz; V2's d orbitals hold 3.96 electrons, and dxy + dx²−y² − (dxz + dyz)/2 − dz² is −0.05, with z along the axis of Vzz; V3's d orbitals hold 3.95 electrons, and dxy + dx²−y² − (dxz + dyz)/2 − dz² is −0.05, with z along the axis of Vzz. These counts move charge from anions to cations, so they compare only between sites with like neighbours, and to about 0.03 electron. A positive imbalance makes Vzz more positive, but uneven p orbitals, which aren't counted, often outweigh it.", "At Ti, Zn1, Zn2, C1 and C2, a coarser mesh of k-points may change the gradient by up to a quarter, or by 0.04 × 10²¹ V/m² where it is small."]}, "run_times": {"this_property": ["r²SCAN single point with electric field gradients, 2 runs (8 atoms): 18 s (2,420 k-points) and 29 s (4,500 k-points) on 16 vCPUs (AMD EPYC).", "r²SCAN single point (8 atoms, 972 k-points): 33 s on 4 vCPUs (AMD EPYC).", "Together these used 15 vCPU-minutes."]}}